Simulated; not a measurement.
{"formula": "Ta3Fe4Ga", "space_group": "R-3m", "property": "altermagnetism and spin splitting", "method": {"name": "r²SCAN", "program": "dft", "known_error": "Its classing of a given order agreed with a second analysis for all 137 antiferromagnets in our tests, so it is as sure as the calculated order and structure."}, "notes": ["The values leave out spin–orbit coupling.", "The remaining notes are on the crystal's structure and ground state.", "r²SCAN puts the magnetic metals Cr, Fe and Co too low in energy beside many of their compounds, so one that has been made can seem unstable, most of all where that element is among its competing phases.", "r²SCAN can give a metal moments that are too large, or that the real one lacks, and can choose the wrong order."], "caution": "The crystal's structure or ground state is in some doubt; see the notes after the results.", "values": {"is_altermagnet": false, "largest_spin_moment_within_a_sphere_μB": 1.62}, "structure": {"cell": {"a": 4.254, "c": 21.06}, "sites": [["Ta", "3a", 0, 0, 0], ["Ta", "6c", 0, 0, 0.2454], ["Fe", "6c", 0, 0, 0.1228], ["Fe", "6c", 0, 0, 0.3739], ["Ga", "3b", 0, 0, 0.5]], "relaxed_in": "r²SCAN", "starting_structure": "a calculated one from the Alexandria database"}, "ground_state": {"method": "r²SCAN", "program": "dft", "energy_above_hull_meV_per_atom": 77, "magnetic_order": "antiferromagnetic"}, "notes_on_the_results": {"notes": ["In the calculated order, spins are opposed in 1/3 of the Fe2–Fe2 pairs at 2.99 Å and in 1/3 of the Fe1–Fe2 pairs at 3.00 Å. An element's sites are numbered as they come in the structure. The real crystal's pattern can be another.", "It isn't an altermagnet, since a translation takes one spin's atoms to the other's, which makes the two spins' bands the same at every k-point. None of the orders that were searched is one.", "The remaining notes are on the crystal's structure and ground state.", "In its magnetic order, a distortion strains the crystal by up to 2.1%, which is averaged out in the structure that is given."]}}